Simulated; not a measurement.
{"formula": "NaGeAsS4", "space_group": "Cmcm", "property": "relaxed structure and formation energy", "method": {"name": "r²SCAN+rVV10", "program": "dft"}, "notes": ["A learned potential took the relaxation's first steps, and DFT finished it. No distortion of lower symmetry was looked for, except any that an order of spins or orbitals brings, so the crystal may be unstable against one.", "The hull is built from a list of measured and predicted phases of these elements, in the same method. Most of those were relaxed by a learned potential and then loosely by DFT, which in a few left the potential's cell as it was.", "A label such as S1 counts that element's sites, in the structure's order.", "Our list of phases has no other structure of this formula, so none was compared."], "caution": "Some of these results are doubtful; see the notes after them.", "structure": {"cell": {"a": 7.273, "b": 10.796, "c": 8.496}, "sites": [["Na", "4a", 0, 0, 0], ["Ge", "4c", 0, 0.3716, 0.25], ["As", "4c", 0, 0.6674, 0.25], ["S", "8f", 0, 0.261, 0.0385], ["S", "8g", 0.2234, 0.519, 0.25]], "relaxed_in": "r²SCAN+rVV10", "before_relaxation": {"source": "a calculated one from the Alexandria database", "space_group": "Cmcm", "cell": {"a": 7.552, "b": 11.081, "c": 8.557}, "sites": [["Na", "4a", 0, 0, 0], ["Ge", "4c", 0, 0.3692, 0.25], ["As", "4c", 0, 0.6607, 0.25], ["S", "8f", 0, 0.262, 0.0361], ["S", "8g", 0.2174, 0.5148, 0.25]]}}, "values": {"formation_energy_eV_per_atom": -0.47, "energy_above_hull_meV_per_atom": 116, "cohesive_energy_eV_per_atom": 3.41, "band_gap_eV": 1.06, "gap_is_direct": false, "least_direct_gap_eV": 1.08, "density_g_per_cm3": 2.98, "volume_Å3_per_atom": 23.82, "magnetic_order": "none", "dimensions_of_bonding": 3, "is_polar": false, "nearest_neighbours_Å": {"Ge–S": 2.16, "As–S": 2.28, "Na–S": 2.84}, "neighbours": {"Na": "6 S (2 at 2.84 and 4 at 2.93 Å) [NaS₆ octahedron, angles 81 to 99°]", "Ge": "4 S (2 at 2.16 and 2 at 2.27 Å) [GeS₄ tetrahedron, angles 91 to 113°]", "As": "4 S (2 at 2.28 and 2 at 2.57 Å, the nearest two 91° apart)", "S1": "1 Ge at 2.16 Å, 1 As at 2.57 Å and 1 Na at 2.84 Å", "S2": "1 Ge at 2.27 Å, 1 As at 2.28 Å (Ge–S–As 89°) and 2 Na at 2.93 Å"}, "lowest_mixture_of_other_formulas": [{"formula": "Na2Ge2S5", "space_group": "Pna2_1", "share_of_atoms": 0.643, "formation_energy_eV_per_atom": -0.816, "structure_is_by_analogy": true}, {"formula": "As2S3", "space_group": "P2_1/c", "share_of_atoms": 0.357, "formation_energy_eV_per_atom": -0.172, "structure_is_from": "the Materials Project"}], "energy_above_that_mixture_meV_per_atom": 116}, "notes_on_the_results": {"notes": ["Through its 6 S, Na shares edges with 2 Na, and corners with 6 Ge and 6 As. Through its 4 S, Ge shares an edge with 1 As, and corners with 6 Na and 2 As. Through its 4 S, As shares an edge with 1 Ge, and corners with 6 Na and 2 Ge.", "The formation energy is relative to bcc Na, diamond Ge, grey As and orthorhombic S₈.", "The Na₂Ge₂S₅ in the mixture lies 11 meV per atom below a measured form, which is in space group Cmcm (COD 1538474).", "No moments survive from a start with parallel spins.", "The band gap is indirect, from Γ to the zone-boundary point k = (0, 1, 0). The least direct gap lies at the zone-boundary point k = (0, 1, 0). Here k is in the reciprocal axes of the conventional cell.", "At its size, the gap in r²SCAN+rVV10 is typically 20 to 40% too narrow, by our tests, and can be under half the real one."], "on_the_method": {"known_error": "On compounds with a large volume per atom in our tests, it missed measured formation enthalpies by 0.06 eV per atom and volumes by 1.7% on average. Its competing phases and elements may have used any of our builds. Put on one zero, their energies agreed within 0.13 meV per atom in nine of ten, but about one magnetic run in fifty ended in another state."}}, "run_times": {"relaxation_and_ground_state": ["The learned potential PET-MAD, first guess at the structure, which DFT may not use (14 atoms): 11 s on 4 vCPUs (AMD EPYC).", "r²SCAN+rVV10 single point, 2 runs (14 atoms): 25 s (128 k-points) and 31 s (32 k-points, spin-polarised) on 4 vCPUs (Intel Xeon).", "r²SCAN+rVV10 relaxation (14 atoms, 32 k-points, 8 steps): 10 s on 16 vCPUs (Intel Xeon).", "r²SCAN+rVV10 single point with band energies (14 atoms, 32 k-points, bands at 47 k-points): 8 s on 16 vCPUs (Intel Xeon).", "r²SCAN+rVV10 single point with band energies, 2 runs (14 atoms, 32 k-points): 12 s (bands at 10 k-points) and 18 s (bands at 25 k-points) on 4 vCPUs (Intel Xeon).", "Together these used 11 vCPU-minutes."]}}